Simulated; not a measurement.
{"formula": "YbPdCu4", "space_group": "F-43m", "property": "electric field gradients and quadrupole couplings", "method": {"name": "r²SCAN", "program": "dft", "known_error": "In our tests on 74 crystals, 83 quadrupole couplings of various elements lay typically 10% from the measured ones, and within 25% four times in five, though small ones can be far off."}, "notes": ["The gradients are for atoms at rest. Vzz is the tensor's principal value of largest size. A coupling is the size of eQVzz/h, for the isotope's tabulated quadrupole moment Q (Stone, IAEA, INDC(NDS)-0833, 2021).", "Spin–orbit coupling is left out, which can move the gradients at and beside Yb. In our tests it moved some heavy elements' by next to nothing, and Bi's in Bi₂Se₃ by over half.", "The remaining notes are on the crystal's structure and ground state.", "A real form can lie above another if it is made at high pressure or temperature. DFT can also misrank two forms, as r²SCAN puts rutile above anatase, and hcp Co above bcc.", "r²SCAN binds trivalent Yb too weakly, by about 0.6 eV for each Yb atom beyond its usual error, and divalent YbCl₂ by 0.4, in our tests against measurement. It also puts Yb's filled 4f levels too high, which narrows the gap of a compound of divalent Yb or closes it."], "caution": "The crystal's structure or ground state is in some doubt; see the notes after the results.", "structure": {"cell": {"a": 6.989}, "sites": [["Yb", "4a", 0, 0, 0], ["Pd", "4c", 0.25, 0.25, 0.25], ["Cu", "16e", 0.6242, 0.6242, 0.6242]], "relaxed_in": "r²SCAN", "starting_structure": "a calculated one from the Materials Project"}, "values": {"sites": {"Yb": {"Vzz_1e21_V_per_m2": 0.0}, "Pd": {"Vzz_1e21_V_per_m2": 0.0}, "Cu": {"Vzz_1e21_V_per_m2": -3.45, "asymmetry": 0.0, "Vzz_axis": "along ⟨111⟩", "isotope": "63Cu", "quadrupole_coupling_size_MHz": 18.3, "highest_NQR_line_MHz": 9.17}}}, "ground_state": {"method": "r²SCAN", "program": "dft", "energy_above_hull_meV_per_atom": 14, "magnetic_order": "none"}, "notes_on_the_results": {"notes": ["Among the atoms of Cu, Vzz lies along 4 different directions.", "By Löwdin's projections, Cu's d orbitals hold 9.76 electrons, and dxy + dx²−y² − (dxz + dyz)/2 − dz² is +0.02, with z along the axis of Vzz. These counts move charge from anions to cations, so they compare only between sites with like neighbours, and to about 0.03 electron. A positive imbalance makes Vzz more positive, but uneven p orbitals, which aren't counted, often outweigh it.", "The remaining notes are on the crystal's structure and ground state.", "The crystal lies 14 meV per atom above another structure of this formula, one built by analogy with a form of CeCu₄Ga, in space group Cmmm.", "Spin–orbit coupling takes the ground state's density of states at the Fermi level from 0.46 to 1.04 per eV per atom. So large a change may come from a sharp peak, and is then unreliable."]}, "run_times": {"this_property": ["r²SCAN single point with electric field gradients, 2 runs (6 atoms): 31 s (13×13×13 k-mesh) and 56 s (17×17×17 k-mesh) on 4 vCPUs (AMD EPYC).", "r²SCAN single point (6 atoms, 1,024 k-points): 17 s on 4 vCPUs (AMD EPYC).", "Together these used 6.9 vCPU-minutes."]}}